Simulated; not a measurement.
{"formula": "WRh3", "space_group": "P6_3/mmc", "property": "electron–phonon coupling and superconductivity", "method": {"name": "Harmonic phonons and their coupling to the electrons by linear response in PBEsol, with spin–orbit coupling, and then the isotropic Eliashberg equations, with an assumed μ* of 0.13, the conventional value (arXiv:cond-mat/9604124), which we take at the phonons' root mean square energy", "program": "dft", "known_error": "In our tests on 11 heavy superconductors it gave 0.4 to 3.4 times the measured transition temperatures, and typically 0.8 times."}, "notes": ["The mesh of phonons stands for a supercell 13 Å wide. The electrons' smearing of 0.4 eV, with which the phonons were calculated, can hide a weak charge-density wave. For the sums over the Fermi surface, the phonons and their coupling were interpolated onto a much denser mesh.", "A transition temperature of zero means that none was found down to 0.1 K.", "Our own script gets the gap at 0 K, which is Δ and not 2Δ, from the isotropic transition by Mitrović's fit, the coherence length from that gap, and the penetration depth from λ and the plasma energy, as means over directions for a crystal without defects.", "It's in PBEsol since we don't run r²SCAN's linear response with spin–orbit coupling."], "caution": "Some of these results are doubtful; see the notes after them.", "values": {"electron_phonon_coupling_lambda": 0.37, "lambda_by_the_element_that_moves": {"W": 0.08, "Rh": 0.29}, "three_lowest_branches_share_of_lambda_percent": 11, "most_strongly_coupled_share_of_the_zone_that_gives_half_of_lambda_percent": 46, "superconducting_temperature_K": 0.22, "superconducting_temperature_at_other_mu_star_K": {"0.10": 0.61, "0.16": 0}, "superconducting_temperature_anisotropic_K": 0.27, "superconducting_temperature_by_mcmillans_formula_K": 0.24, "superconducting_temperature_by_allen_and_dynes_formula_K": 0.24, "superconducting_gap_meV": 0.033, "london_penetration_depth_nm": 52, "coherence_length_nm": 1700, "sommerfeld_coefficient_with_phonon_enhancement_mJ_per_K2_per_mol_of_formula_units": 10, "states_of_both_spins_at_fermi_level_per_eV_per_atom": 0.78, "plasma_energy_eV": 4.4, "root_mean_square_fermi_speed_1e6_m_per_s": 0.36, "coupling_weighted_logarithmic_mean_phonon_energy_meV": 22, "coupling_weighted_root_mean_square_phonon_energy_meV": 23, "lambda_times_mean_square_phonon_energy_meV2": 200, "phonon_energy_below_which_half_of_lambda_lies_meV": 23, "highest_phonon_energy_meV": 33}, "structure": {"cell": {"a": 5.467, "c": 4.34}, "sites": [["W", "2c", "1/3", "2/3", 0.25], ["Rh", "6h", 0.8331, 0.6662, 0.25]], "relaxed_in": "r²SCAN", "starting_structure": "a measured one from the Crystallography Open Database"}, "ground_state": {"method": "r²SCAN", "program": "dft", "energy_above_hull_meV_per_atom": 0, "magnetic_order": "none"}, "notes_on_the_results": {"notes": ["The values aren't for the structure given, but for the one to which it relaxes again in PBEsol without spin–orbit coupling, where its volume is 1.3% smaller.", "The anisotropic transition temperature is from equations that let the gap vary over the Fermi surface, and follow the density of states away from the Fermi level. At a quarter of that temperature, the middle 90% of the states at the Fermi level have gaps of 0.027 to 0.049 meV, a spread of 56% of their mean. With a transition under 1 K, that spread is unsure, and isn't among the values.", "With an eighth of the points on the mesh for the Fermi surface, λ comes out within 1%, and the transition within 0.1 K. The full mesh's density of states is within 3% of the converged one. The phonons' own mesh wasn't refined. The phonons were calculated directly at none of the wavevectors that would double the primitive cell, so an instability there could be missed."]}, "run_times": {"this_property": ["PBEsol single point, 2 runs (8 atoms): 5 s (150 k-points) and 11 s (972 k-points) on 4 vCPUs (AMD EPYC).", "PBEsol relaxation (8 atoms, 441 k-points, 7 steps): 13 s on 4 vCPUs (AMD EPYC).", "PBEsol+SOC DFPT electron–phonon coupling with its ground state, Boltzmann resistivity and Eliashberg equations (8 atoms, 9×9×9 k-mesh, 3×3×3 q-mesh, 20×20×20 fine k- and q-mesh): 19 min on 60 vCPUs (AMD EPYC).", "Together these used 19 vCPU-hours."]}}